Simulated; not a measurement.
{"formula": "CaMnF4", "space_group": "C2/c", "property": "electric field gradients and quadrupole couplings", "method": {"name": "r²SCAN+U (U = 1.7 eV on Mn)", "program": "dft", "known_error": "In our tests on 74 crystals, none a known magnet or with a U, 83 quadrupole couplings lay typically 10% from the measured ones, but small ones can be far off, and in four salts with nearly degenerate d orbitals Fe's Mössbauer splittings were mostly 1.6 to 3 times too large."}, "notes": ["The gradients are for atoms at rest. Vzz is the tensor's principal value of largest size. A coupling is the size of eQVzz/h, for the isotope's tabulated quadrupole moment Q (Stone, IAEA, INDC(NDS)-0833, 2021). A site's number counts its element's sites in the structure's order.", "The gradients are those of the magnetic state, whose order, uneven filling of the orbitals or slight distortion can give a site a gradient or an asymmetry that the structure's symmetry forbids. Where it makes a site's atoms differ, the largest is given. An NQR line leaves out the hyperfine field of that order, which would split it.", "The remaining notes are on the crystal's structure and ground state.", "In our tests on five chlorides and bromides, the gap in r²SCAN with a U was up to 1.5 eV too narrow. We have tested no fluoride, whose gap may be several eV too narrow.", "r²SCAN+U can choose the wrong magnetic order, or give one to a crystal that really has none."], "caution": "Some of these results are doubtful; see the notes after them.", "structure": {"cell": {"a": 7.224, "b": 10.935, "c": 5.306, "beta": 131.58}, "sites": [["Ca", "4e", 0, 0.1327, 0.25], ["Mn", "4e", 0, 0.6009, 0.25], ["F", "8f", 0.1707, 0.2797, 0.663], ["F", "8f", 0.2491, 0.4773, 0.2431]], "relaxed_in": "r²SCAN+U (U = 1.7 eV on Mn)", "starting_structure": "a calculated one from the Alexandria database"}, "values": {"sites": {"Ca": {"Vzz_1e21_V_per_m2": 0.81, "asymmetry": 0.85, "isotope": "43Ca", "quadrupole_coupling_size_MHz": 0.799, "highest_NQR_line_MHz": 0.158}, "Mn": {"Vzz_1e21_V_per_m2": -2.97, "asymmetry": 0.62, "Vzz_axis": "at 41° to its shortest bond (to F)", "isotope": "55Mn", "quadrupole_coupling_size_MHz": 23.7, "highest_NQR_line_MHz": 6.68}, "F1": {"Vzz_1e21_V_per_m2": 3.52, "asymmetry": 0.43}, "F2": {"Vzz_1e21_V_per_m2": -2.18, "asymmetry": 0.75}}}, "ground_state": {"method": "r²SCAN+U", "program": "dft", "energy_above_hull_meV_per_atom": 12, "magnetic_order": "ferromagnetic", "kind_of_order_is_decided_in_this_method": false}, "notes_on_the_results": {"notes": ["By Löwdin's projections, Mn's d orbitals hold 5.19 electrons, and dxy + dx²−y² − (dxz + dyz)/2 − dz² is −0.02, with z along the axis of Vzz. These counts move charge from anions to cations, so they compare only between sites with like neighbours, and to about 0.03 electron. A positive imbalance makes Vzz more positive, but uneven p orbitals, which aren't counted, often outweigh it.", "Where the asymmetry is near 1, Vzz's sign and axis say little.", "The remaining notes are on the crystal's structure and ground state.", "The magnetic order is undecided, since the lowest states are too close to rank with confidence.", "The gap depends on the order: in r²SCAN+U and on the same k-points, another state, with opposed spins and no net moment, has a gap that is 0.38 eV wider."]}, "run_times": {"this_property": ["r²SCAN+U single point with electric field gradients (12 atoms, 256 k-points, spin-polarised): 18 s on 16 vCPUs (AMD EPYC).", "r²SCAN+U single point (12 atoms, 256 k-points, spin-polarised): 24 s on 16 vCPUs (AMD EPYC).", "Together these used 11 vCPU-minutes."]}}